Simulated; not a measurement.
{"formula": "Mg2ZnSe2S", "space_group": "Cmc2_1", "property": "elastic stiffness", "method": {"name": "r²SCAN, from the stresses under strains of about 1% with the atoms relaxed, at 0 K", "program": "dft", "known_error": "In our tests of r²SCAN on semiconductors and insulators without moments, the bulk modulus was typically 6% from the measured one (167 crystals), and the shear modulus 4%, mostly too high (57)."}, "notes": ["The constants are the independent ones, in Voigt's notation, with x along a and y in the plane of a and b.", "The first three moduli are a polycrystal's, as Hill's means of Reuss's and Voigt's bounds, and they give the sound speeds and the Debye temperature. The hydrostatic bulk modulus is a single crystal's, in the limit of zero pressure. The minimum conductivity is Cahill's estimate of what vibrations alone would carry in the same solid fully disordered, at high temperature, and isn't the crystal's.", "An elastically stable crystal can still have unstable vibrations.", "The remaining notes are on the crystal's structure and ground state.", "The gap in r²SCAN is typically 20 to 30% too narrow, by our tests."], "values": {"bulk_modulus_GPa": 57.5, "shear_modulus_GPa": 21.4, "young_modulus_GPa": 57.1, "poisson_ratio": 0.33, "elastically_stable": true, "elastic_constants_GPa": {"C11": 88.9, "C12": 47.3, "C13": 39.3, "C22": 87.1, "C23": 38.7, "C33": 91.3, "C44": 20.1, "C55": 19.6, "C66": 20.7}, "density_g_per_cm3": 3.53, "hydrostatic_bulk_modulus_GPa": 57.5, "bulk_modulus_bounds_GPa": [57.5, 57.5], "shear_modulus_bounds_GPa": [21.2, 21.5], "universal_anisotropy_index": 0.07, "bulk_over_shear_modulus": 2.69, "young_moduli_along_x_y_z_GPa": [58.7, 57.7, 68.8], "linear_compressibilities_along_x_y_z_per_TPa": [5.45, 5.79, 6.15], "longitudinal_sound_speed_km_per_s": 4.94, "transverse_sound_speed_km_per_s": 2.46, "mean_sound_speed_km_per_s": 2.76, "debye_temperature_K": 286, "minimum_lattice_thermal_conductivity_W_per_m_K": 0.66}, "structure": {"cell": {"a": 12.335, "b": 7.063, "c": 6.575}, "sites": [["Mg", "8b", 0.1598, 0.1744, 0], ["Zn", "4a", 0, 0.3483, 0.4813], ["Se", "8b", 0.1596, 0.1752, 0.6086], ["S", "4a", 0, 0.3472, 0.1233]], "relaxed_in": "r²SCAN", "starting_structure": "a calculated one from the Alexandria database"}, "ground_state": {"method": "r²SCAN", "program": "dft", "energy_above_hull_meV_per_atom": 30, "magnetic_order": "none"}, "run_times": {"this_property": ["r²SCAN relaxation in a fixed cell for the elastic constants, 6 runs (12 atoms, 72 k-points): from 12 s (4 steps) to 27 s (5 steps) on 16 vCPUs (AMD EPYC), summing to 2.1 min.", "r²SCAN relaxation in a fixed cell for the elastic constants (12 atoms, 72 k-points, 2 steps): 16 s on 4 vCPUs (AMD EPYC 9R45).", "Together these used 34 vCPU-minutes."]}}